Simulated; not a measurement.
{"series": "Ru(C6H6)* (C6H6 is benzene, C6H6), on the clean faces of conductors", "what_changes": "the face", "about": "These values are gathered from the members' own records, and the series may have further members that aren't given here. A pair of members is compared in the methods that have both. The methods disagree on it if two put it in opposite orders, each by more than any stated margin, and it's otherwise too close to tell if one is within that margin. Signs are counted likewise. A percentage is null where the mean size is within the margin. Agreement between methods doesn't show that they're right.", "quantities": [{"quantity": "the energy of Ru(solid) + 6 CH4(g) → Ru(C6H6)* + 9 H2(g), in eV", "methods_and_checks": ["Plane-wave PAW DFT. rev-vdW-DF2 made the structures and vibrations, from starts that learned potentials proposed, and r²SCAN+rVV10, optB88-vdW and RPBE are single points on those structures. optB88-vdW is close kin to rev-vdW-DF2, so their agreement shows little, and RPBE has no dispersion, so it binds large fragments too weakly. A star marks what is adsorbed. Each fragment is alone in its cell on a clean face, where a film that grows is crowded and rough. Energies are electronic, with no zero-point energy unless they say so. Against 9 binding energies of H, O and small molecules on Ru, Rh and Ir, derived from measurements, the mean absolute error was 0.33 eV (29% of the mean size) in rev-vdW-DF2, 0.49 (43%) in r²SCAN+rVV10, 0.33 (29%) in optB88-vdW and 0.29 (25%) in RPBE. In rev-vdW-DF2, all of them were too strong. RPBE's error is mostly that of NH₃ and two alkanes, which it binds too weakly or not at all. In rev-vdW-DF2, 7 differences between them of over 0.2 eV (0.61 on average) were 25% off, and 100% had the right sign. So rev-vdW-DF2 missed our pass mark (0.2 eV and 25%, with differences under 50% off and 85% right in sign). Trends between faces are barely tested. No measured case had a halogen, a precursor or a large ligand, or was on Mo or a compound. In all 26 whole reactions that were checked against tabulated enthalpies (of metal halides, carbonyls and RuO₄), all four methods put the way from the gaseous precursor to the film too far uphill, by a mean 1.6 to 1.9 eV a molecule (47% to 57% of the mean size). Their spread doesn't show this error, and how it's shared among the steps is unknown."], "members": [{"member": "CsCl-type RuSi(110)", "rev-vdW-DF2": 5.83, "r²SCAN+rVV10": 6.44, "optB88-vdW": 5.77, "RPBE": 7.25}, {"member": "Ru(0001)", "rev-vdW-DF2": 5.68, "r²SCAN+rVV10": 6.31, "optB88-vdW": 5.59, "RPBE": 7.25}, {"member": "Ru(10-11)", "note": "It has a ring that lies on the slab, and holds its Ru by only one carbon, so it's well on the way to splitting.", "rev-vdW-DF2": 4.91, "r²SCAN+rVV10": 5.46, "optB88-vdW": 5.03, "RPBE": 7.31}, {"member": "Ru(10-15)", "rev-vdW-DF2": 4.06, "r²SCAN+rVV10": 4.6, "optB88-vdW": 4.08, "RPBE": 6.11}, {"member": "RuAl(100)", "rev-vdW-DF2": 5.6, "r²SCAN+rVV10": 6.51, "optB88-vdW": 5.49, "RPBE": 6.81}, {"member": "RuAl(110)", "rev-vdW-DF2": 5.77, "r²SCAN+rVV10": 6.47, "optB88-vdW": 5.71, "RPBE": 7.24}], "agreement": {"margin": 0.05, "all methods but RPBE": {"on_each_member's_sign": {"agree": 6, "disagree": 0}, "on_each_pair's_order": {"agree": 11, "disagree": 2, "too_close_to_tell": 2}}, "all methods": {"on_each_member's_sign": {"agree": 6, "disagree": 0}, "on_each_pair's_order": {"agree": 5, "disagree": 6, "too_close_to_tell": 4}}, "r²SCAN+rVV10 against rev-vdW-DF2": {"on_each_member's_sign": {"agree": 6, "disagree": 0}, "on_each_pair's_order": {"agree": 11, "disagree": 2, "too_close_to_tell": 2}, "mean_difference": 0.657, "mean_absolute_difference_as_percent_of_the_mean_size": 12.4, "mean_absolute_difference_in_changes_between_members_as_percent_of_their_mean_size": 20.2}, "optB88-vdW against rev-vdW-DF2": {"on_each_member's_sign": {"agree": 6, "disagree": 0}, "on_each_pair's_order": {"agree": 15, "disagree": 0}, "mean_difference": -0.03, "mean_absolute_difference_as_percent_of_the_mean_size": 1.4, "mean_absolute_difference_in_changes_between_members_as_percent_of_their_mean_size": 12.9}, "RPBE against rev-vdW-DF2": {"on_each_member's_sign": {"agree": 6, "disagree": 0}, "on_each_pair's_order": {"agree": 8, "disagree": 4, "too_close_to_tell": 3}, "mean_difference": 1.69, "mean_absolute_difference_as_percent_of_the_mean_size": 31.8, "mean_absolute_difference_in_changes_between_members_as_percent_of_their_mean_size": 69.0}}}]}